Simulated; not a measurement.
{"formula": "BaAl4O7", "space_group": "Pnma", "property": "elastic stiffness", "method": {"name": "r²SCAN, from the stresses under strains of about 1% with the atoms relaxed, at 0 K", "program": "dft", "known_error": "In our tests of r²SCAN on semiconductors and insulators without moments, the bulk modulus was typically 6% from the measured one (167 crystals), and the shear modulus 4%, mostly too high (57)."}, "notes": ["The constants are the independent ones, in Voigt's notation, with x along a and y in the plane of a and b.", "The first three moduli are a polycrystal's, as Hill's means of Reuss's and Voigt's bounds, and they give the sound speeds and the Debye temperature. The hydrostatic bulk modulus is a single crystal's, in the limit of zero pressure. The minimum conductivity is Cahill's estimate of what vibrations alone would carry in the same solid fully disordered, at high temperature, and isn't the crystal's.", "An elastically stable crystal can still have unstable vibrations.", "The remaining notes are on the crystal's structure and ground state.", "The gap in r²SCAN is typically 20 to 30% too narrow, by our tests."], "caution": "The crystal's structure or ground state is in some doubt; see the notes after the results.", "structure": {"cell": {"a": 10.263, "b": 12.891, "c": 4.898}, "sites": [["Ba", "4c", 0.1663, 0.25, 0.2266], ["Al", "8d", 0.0922, 0.6319, 0.2937], ["Al", "8d", 0.1569, 0.0016, 0.7997], ["O", "4c", 0.3384, 0.25, 0.7082], ["O", "8d", 0.0693, 0.1162, 0.8025], ["O", "8d", 0.1097, 0.6134, 0.6454], ["O", "8d", 0.1899, 0.5312, 0.1453]], "relaxed_in": "r²SCAN", "starting_structure": "a calculated one from the Materials Project"}, "values": {"bulk_modulus_GPa": 39.0, "shear_modulus_GPa": 35.1, "young_modulus_GPa": 81.1, "poisson_ratio": 0.15, "elastically_stable": true, "elastic_constants_GPa": {"C11": 104, "C12": 16.6, "C13": 27.5, "C22": 83.6, "C23": -3.2, "C33": 91.2, "C44": 27.7, "C55": 45.7, "C66": 28.1}, "density_g_per_cm3": 3.66, "hydrostatic_bulk_modulus_GPa": 38.0, "bulk_modulus_bounds_GPa": [38.0, 40.1], "shear_modulus_bounds_GPa": [34.1, 36.2], "universal_anisotropy_index": 0.36, "bulk_over_shear_modulus": 1.11, "young_moduli_along_x_y_z_GPa": [92.2, 80.3, 83.2], "linear_compressibilities_along_x_y_z_per_TPa": [5.21, 11.3, 9.79], "longitudinal_sound_speed_km_per_s": 4.84, "transverse_sound_speed_km_per_s": 3.1, "mean_sound_speed_km_per_s": 3.4, "debye_temperature_K": 426, "minimum_lattice_thermal_conductivity_W_per_m_K": 1.1}, "ground_state": {"method": "r²SCAN", "program": "dft", "energy_above_hull_meV_per_atom": 40, "magnetic_order": "none"}, "notes_on_the_results": {"notes": ["The remaining notes are on the crystal's structure and ground state.", "The crystal's relaxation began in space group Pmc2_1 with 48 atoms in the primitive cell, and ended within 0.03 Å of the higher symmetry of space group Pnma.", "Another structure of this formula, one built by analogy with a form of SrAl₄O₇, in space group C2/c, lies 23 meV per atom below the crystal."]}, "run_times": {"this_property": ["r²SCAN relaxation in a fixed cell for the elastic constants, 7 runs (48 atoms, 36 k-points): from 17 s (1 step) to 3.0 min (9 steps) on 16 vCPUs, summing to 12 min."]}}